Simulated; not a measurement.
{"step": "CNH* → CN* + H*", "face": "Mo₅Si₃(110)", "about": "Part of a network of reactions for the thermal atomic layer deposition of Mo5Si3 on itself. The slab was cut from the crystal at rev-vdW-DF2's lattice (a = 9.661, c = 4.905 Å), and is 6.8 Å thick, with its lowest 39% of atoms held and Si outermost. In rev-vdW-DF2 it had the lowest surface energy of 18 endings of 3 low-index faces that aren't polar, each in its smallest cell, at chemical potentials midway between those of the film's equilibria with its two neighbouring solids. In rev-vdW-DF2's tests of this slab with Cl, CO and an adatom, a finer k-mesh than the energies' moved an energy of adsorption by up to 0.01 eV (0.7%), a wider cell (where the site was the same) by 0.010 eV (0.5%), and more held layers by 0.11 eV (5.8%), where the percentages are of those energies' mean size.", "method": "Plane-wave PAW DFT in our DFT code. rev-vdW-DF2 made the structures and vibrations, from starts that learned potentials proposed, and r²SCAN+rVV10, optB88-vdW and RPBE are single points on those structures. optB88-vdW is close kin to rev-vdW-DF2, so their agreement shows little, and RPBE has no dispersion, so it binds large fragments too weakly. A star marks what is adsorbed. Each fragment is alone in its cell on a clean face, where a film that grows is crowded and rough. Energies are electronic, with no zero-point energy unless they say so. The slab is Mo30Si24, with its lowest 21 atoms held, in a cell of 1.01 nm² by 22.5 Å, with a dipole correction. Its k-mesh is 2×2 shifted for structures and 3×3 for energies, which are extrapolated from a Gaussian smearing of 0.2 eV. Each energy had a search for lower electronic states. rev-vdW-DF2's also tested for a magnet, and the other methods have spin only where it found one. Wavenumbers are with the slab held still, so by the reduced mass the stretch of a bond to one of its atoms is too low, by up to about half where that atom is much the lighter. Reactants and products are each at their lowest found, and apart, from runs that aren't among those timed here. Atoms count as bonded within 1.22 times the sum of their covalent radii plus 0.1 Å, and hollows of different stacking aren't told apart.", "search": "The learned potential PET-MAD began 18 scans and 40 guesses with the bonds half made, and refined the lowest, which it also tried at 24 other places. Another learned potential climbed from 32 copies of the lowest tops. DFT tried 1 of the lowest paths, and a lower one may exist. Moves between sites and conformers are taken to be faster than the step. One calculator jumped between all these structures, which is the likely cause of any warning on its trajectory's energy.", "known_errors": ["Against 15 barriers of small molecules on Ru, Rh, Ir and NiAl, derived from measurements (three are those of functionals that match molecular beams, one of them RPBE), the mean absolute error was 0.41 eV (46% of the mean size) in rev-vdW-DF2, 0.50 (55%) in r²SCAN+rVV10, 0.35 (39%) in optB88-vdW and 0.16 (18%) in RPBE. On average rev-vdW-DF2 put the 7 from the gas 0.56 eV (77%) too low, the 5 splittings on the surface 0.29 eV (31%) too low and the 3 recombinations 0.28 eV (22%) too high. In rev-vdW-DF2, 29 differences between them of over 0.2 eV (0.87 on average) were 58% off, and 86% had the right sign. So rev-vdW-DF2 missed our pass mark (0.2 eV and 25%, with differences under 50% off and 85% right in sign). RPBE met it. Trends between faces are barely tested. No measured case had a halogen, a precursor or a large ligand, or was on Mo or a silicide.", "A random 162 steps were searched again on PET-MAD alone, about three times as hard and from another seed. In rev-vdW-DF2 its top was over 0.1 eV lower (about 14% of a typical barrier) in 24, and that much higher in 11. Only 10 of the lower ones were converged saddles that lead to the products, and those were at most 0.5 eV lower.", "As a test of the program alone, VASP made r²SCAN+rVV10 single points on the same structures for 1099 steps of smaller fragments without spin. Its barriers differed from our DFT code's by a mean 0.004 eV (0.6% of their mean size), and by at most 0.03."], "outcome": "The top is a saddle that was converged on DFT's forces, with a negative curvature along its mode. DFT relaxations from its two sides gave the structures before and after it. Those could stop at 0.05 eV/Å, so either may be a shelf and no true minimum.", "top_above_the_reactants_eV": {"rev-vdW-DF2": 0.76, "r²SCAN+rVV10": 0.78, "optB88-vdW": 0.76, "RPBE": 0.74, "range": "0.04 eV, 5% of their mean size (0.02 eV without RPBE)"}, "reaction_energy_eV": {"rev-vdW-DF2": -0.41, "r²SCAN+rVV10": -0.44, "optB88-vdW": -0.48, "RPBE": -0.45, "range": "0.07 eV, 16% of their mean size (0.07 eV without RPBE)", "signs": "agree"}, "rates": {"about": "By transition-state theory, at kT/h over the highest in free energy of the top and the two sides, with no tunnelling, diffusion or count of equivalent paths. Where two fragments meet, a constant is per site, and is to be multiplied by both coverages. The adsorbate's atoms vibrate harmonically on a rigid slab, with imaginary modes and those under 50 cm⁻¹ raised to that, which understates the entropy of what is loosely bound.", "°C": [200, 300, 400], "forward": {"rev-vdW-DF2_zero_point_change_to_the_top_eV": -0.17, "rev-vdW-DF2_prefactor_over_the_top_at_300_°C_per_s": "7.0e+12", "log10_rate_constant_per_s": {"rev-vdW-DF2": [6.6, 7.7, 8.5], "r²SCAN+rVV10": [6.4, 7.5, 8.4], "optB88-vdW": [6.5, 7.7, 8.5], "RPBE": [6.8, 7.9, 8.7], "range": [0.4, 0.4, 0.3], "range_without_RPBE": [0.2, 0.2, 0.1]}}, "backward": {"rev-vdW-DF2_zero_point_change_to_the_top_eV": -0.07, "rev-vdW-DF2_prefactor_over_the_top_at_300_°C_per_s": "5.5e+12", "log10_rate_constant_per_s": {"rev-vdW-DF2": [1.0, 3.1, 4.6], "r²SCAN+rVV10": [0.5, 2.7, 4.2], "optB88-vdW": [0.3, 2.5, 4.0], "RPBE": [0.9, 3.0, 4.5], "range": [0.7, 0.6, 0.6], "range_without_RPBE": [0.7, 0.6, 0.6]}}}, "in_rev-vdW-DF2": {"apart": {"CNH*": "C to 2 Mo; N to 1 Mo", "CN*": "C to 2 Mo; N to 1 Mo", "H*": "H to 2 Mo"}, "along_the_path": {"before": {"eV_against_the_top_on_the_structures_mesh": -0.77, "parting_N2–H3_Å": 1.02, "bonded": "C to 2 Mo; N to 1 Mo"}, "top": {"eV_against_the_top_on_the_structures_mesh": 0.0, "parting_N2–H3_Å": 1.41, "bonded": "C to 2 Mo; N to 1 Mo; H to 1 Mo and 1 Si"}, "after": {"eV_against_the_top_on_the_structures_mesh": -0.27, "parting_N2–H3_Å": 2.21, "bonded": "C to 2 Mo; N to 1 Mo; H to 1 Mo and 1 Si"}}, "at_the_top": {"bonds_to_the_slab_Å": {"C1–Mo(s)": [2.04, 2.27], "N2–Mo(s)": [2.43], "H3–Si(s)": [1.82], "H3–Mo(s)": [2.03]}, "own_bonds_Å": {"C1–N2": 1.22}, "bader_charge_e": -0.81, "bader_charges_e": {"C1": 0.36, "N2": -1.19, "H3": 0.01}, "work_function_eV": {"clean": 4.92, "with_it": 5.09}, "d_band_centre_of_the_bonded_atoms_when_clean_eV": -0.32, "largest_move_of_a_slab_atom_Å": 0.2, "wavenumbers_cm-1": "1104i 129 296 361 392 502 717 942 1766", "structure_Å": "C1 0.00 0.00 0.78; N2 0.58 0.79 1.50; H3 0.97 2.03 0.95; Mo(s) 1.14 1.09 -0.84; Mo(s) -0.76 -0.95 -0.86; Si(s) 1.65 3.48 0.08"}}, "run_times": ["a search for a fragment's poses with the learned potential PET-MAD (57 atoms): 163 s on 16 vCPUs (Intel Xeon).", "a search for a step's saddles with the learned potential PET-MAD (57 atoms): 663 s on 16 vCPUs (Intel Xeon).", "rev-vdW-DF2 search for a saddle and its ends in our DFT code, with the learned potential PET-MAD choosing the steps (57 atoms): 607 s on 16 vCPUs (Intel Xeon).", "rev-vdW-DF2 relaxation of a slab in our DFT code (54 atoms): 20 s on 16 vCPUs (AMD EPYC).", "rev-vdW-DF2 single point on a slab in our DFT code, with a search for lower electronic states, 3 runs (54 to 57 atoms): 14 to 154 s each on 16 vCPUs (AMD EPYC, Intel Xeon).", "r²SCAN+rVV10 single point on a slab in our DFT code, with a search for lower electronic states, 2 runs (54 to 57 atoms): 105 to 168 s each on 16 vCPUs (Intel Xeon).", "optB88-vdW single point on a slab in our DFT code, with a search for lower electronic states, 2 runs (54 to 57 atoms): 19 to 52 s each on 16 vCPUs (AMD EPYC, Intel Xeon).", "RPBE single point on a slab in our DFT code, with a search for lower electronic states, 2 runs (54 to 57 atoms): 16 to 22 s each on 16 vCPUs (AMD EPYC).", "searches for saddles and their ends with a learned potential, and not DFT (57 atoms): 15 s on one shared H100.", "rev-vdW-DF2 force constants of an adsorbate by finite differences in our DFT code (57 atoms): 547 s on 16 vCPUs (Intel Xeon)."]}